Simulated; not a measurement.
{"formula": "Y3Au3Bi4", "space_group": "I-43d", "property": "phonon spectrum", "method": {"name": "harmonic phonons by finite displacements in r²SCAN+rVV10", "program": "The DFT code for the forces and phonopy 4.13 for the interpolation, with our own scripts for the force constants and sums", "known_error": "In our tests of r²SCAN on insulators without moments, the highest optical frequency at Γ, without any longitudinal shift, was typically 1.3% from the measured one (91 crystals) and the entropy at 298 K 1.2% (62), with nine in ten within about 6 and 4%, but one soft polar mode was 30% too low."}, "notes": ["The force constants are from frozen waves at 3 distinct wavevectors, on a superlattice that is at least 17 Å across.", "The LO–TO splitting is from Born charges and ε∞ found by perturbation theory with r²SCAN.", "The sums over the modes are given whether or not the crystal survives to each temperature, and leave out anharmonicity and thermal expansion.", "An instability between the calculated wavevectors could be missed, as could a weak one to a uniform strain.", "The Debye temperature is that of a Debye spectrum with the same mean frequency, and can lie far from the usual one, which rests on the sound waves.", "The dispersion's lines are in the reciprocal axes of the conventional cell, and run from Γ up to the wave that doubles the primitive cell. A point with * is interpolated, which is least sure for the lowest branches, and can make a real mode imaginary. At ζ = 0 the longitudinal modes have their shift for that direction.", "The vibrations are calculated without spin–orbit coupling, which can shift them with such heavy atoms.", "The remaining notes are on the crystal's structure and ground state.", "Without spin–orbit coupling, the gap in r²SCAN+rVV10 of a compound of Pb, Bi or Po can be far wider than the real one, as it is in PbTe and Bi₂Te₃.", "With spin–orbit coupling a gap in r²SCAN+rVV10 is usually too narrow, so it needn't be nearer the real one than the gap without."], "caution": "The crystal's structure or ground state is in some doubt; see the notes after the results.", "structure": {"cell": {"a": 10.061}, "sites": [["Y", "12a", 0.375, 0, 0.25], ["Au", "12b", 0.875, 0, 0.25], ["Bi", "16c", 0.0904, 0.0904, 0.0904]], "relaxed_in": "r²SCAN+rVV10", "starting_structure": "a calculated one from the Alexandria database"}, "values": {"has_imaginary_modes": false, "highest_frequency_cm-1": 154, "optical_frequencies_at_gamma_cm-1": [44, 44, 44, 45, 45, 45, 49, 49, 49, 53, 56, 56, 56, 62, 62, 72, 78, 78, 78, 91, 91, 93, 93, 93, 100, 100, 100, 108, 108, 108, 112, 112, 112, 116, 116, 116, 121, 121, 121, 125, 125, 125, 130, 130, 130, 132, 132, 132, 132, 134, 134, 134, 150, 150, 150, 152, 152], "frequencies_at_zone_boundary_cm-1": {"N": [35, 35, 37, 37, 46, 46, 47, 47, 51, 51, 54, 54, 55, 55, 59, 59, 60, 60, 77, 77, 79, 79, 88, 88, 91, 91, 92, 92, 100, 100, 101, 101, 107, 107, 110, 110, 112, 112, 115, 115, 122, 122, 123, 123, 127, 127, 129, 129, 133, 133, 136, 136, 138, 138, 145, 145, 151, 151, 153, 153], "H": [41, 41, 41, 41, 50, 50, 50, 50, 50, 50, 54, 54, 62, 62, 62, 62, 62, 62, 72, 72, 86, 86, 86, 86, 86, 86, 96, 96, 96, 96, 104, 104, 104, 104, 104, 104, 112, 112, 112, 112, 112, 112, 128, 128, 128, 128, 131, 131, 131, 131, 131, 131, 131, 131, 151, 151, 151, 151, 151, 151]}, "dispersion_cm-1": {"(ζ, 0, 0)": {"ζ = 0": [0, 0, 0, 44, 44, 44, 45, 45, 45, 49, 49, 50, 53, 56, 56, 56, 62, 62, 72, 78, 78, 78, 91, 91, 93, 93, 93, 100, 100, 100, 108, 108, 108, 112, 112, 112, 116, 116, 116, 121, 121, 121, 125, 125, 130, 130, 130, 131, 132, 132, 132, 134, 134, 134, 137, 150, 150, 151, 152, 152], "ζ = 1/2*": [28, 28, 43, 43, 46, 46, 46, 49, 51, 53, 53, 54, 54, 56, 56, 56, 58, 59, 73, 77, 77, 83, 89, 89, 92, 93, 94, 94, 95, 95, 102, 102, 105, 108, 108, 111, 114, 115, 115, 115, 120, 123, 125, 126, 126, 129, 129, 130, 131, 131, 132, 136, 136, 136, 142, 150, 151, 151, 151, 154], "ζ = 1": [41, 41, 41, 41, 50, 50, 50, 50, 50, 50, 54, 54, 62, 62, 62, 62, 62, 62, 72, 72, 86, 86, 86, 86, 86, 86, 96, 96, 96, 96, 104, 104, 104, 104, 104, 104, 112, 112, 112, 112, 112, 112, 128, 128, 128, 128, 131, 131, 131, 131, 131, 131, 131, 131, 151, 151, 151, 151, 151, 151]}, "(ζ, ζ, 0)": {"ζ = 0": [0, 0, 0, 44, 44, 44, 45, 45, 45, 49, 49, 50, 53, 56, 56, 56, 62, 62, 72, 78, 78, 78, 91, 91, 93, 93, 93, 100, 100, 100, 108, 108, 108, 112, 112, 112, 116, 116, 116, 121, 121, 121, 125, 125, 130, 130, 130, 131, 132, 132, 132, 134, 134, 134, 137, 150, 150, 151, 152, 152], "ζ = 1/4*": [20, 21, 38, 43, 44, 45, 45, 47, 47, 50, 51, 52, 54, 56, 57, 57, 58, 59, 73, 78, 79, 80, 90, 91, 92, 93, 93, 96, 96, 97, 105, 105, 108, 109, 110, 111, 113, 115, 117, 118, 121, 122, 125, 125, 128, 128, 129, 130, 132, 132, 134, 136, 136, 138, 138, 149, 150, 151, 152, 153], "ζ = 1/2": [35, 35, 37, 37, 46, 46, 47, 47, 51, 51, 54, 54, 55, 55, 59, 59, 60, 60, 77, 77, 79, 79, 88, 88, 91, 91, 92, 92, 100, 100, 101, 101, 107, 107, 110, 110, 112, 112, 115, 115, 122, 122, 123, 123, 127, 127, 129, 129, 133, 133, 136, 136, 138, 138, 145, 145, 151, 151, 153, 153]}, "(ζ, ζ, ζ)": {"ζ = 0": [0, 0, 0, 44, 44, 44, 45, 45, 45, 49, 49, 50, 53, 56, 56, 56, 62, 62, 72, 78, 78, 78, 91, 91, 93, 93, 93, 100, 100, 100, 108, 108, 108, 112, 112, 112, 116, 116, 116, 121, 121, 121, 125, 125, 130, 130, 130, 131, 132, 132, 132, 134, 134, 134, 137, 150, 150, 151, 152, 152], "ζ = 1/2*": [36, 36, 41, 41, 41, 41, 45, 45, 52, 52, 52, 52, 57, 57, 58, 58, 58, 58, 81, 81, 81, 81, 89, 89, 90, 90, 90, 90, 99, 99, 104, 104, 108, 108, 108, 108, 111, 111, 111, 111, 124, 124, 126, 126, 126, 126, 126, 126, 136, 136, 138, 138, 138, 138, 148, 148, 148, 148, 154, 154], "ζ = 1": [41, 41, 41, 41, 50, 50, 50, 50, 50, 50, 54, 54, 62, 62, 62, 62, 62, 62, 72, 72, 86, 86, 86, 86, 86, 86, 96, 96, 96, 96, 104, 104, 104, 104, 104, 104, 112, 112, 112, 112, 112, 112, 128, 128, 128, 128, 131, 131, 131, 131, 131, 131, 131, 131, 151, 151, 151, 151, 151, 151]}}, "density_of_states": {"bin_width_cm-1": 10, "percent_of_modes": [0, 0, 1, 3, 10, 15, 1, 5, 5, 10, 8, 9, 13, 10, 4, 6]}, "mean_frequency_cm-1": 96, "mean_frequency_by_element_cm-1": {"Y": 113, "Au": 86, "Bi": 90}, "debye_temperature_of_the_mean_frequency_K": 183, "widest_gap_cm-1": 8, "branch_groups": [{"branches": 18, "range_cm-1": [0, 64], "kinetic_energy_percent": {"Au": 50, "Bi": 43}}, {"branches": 42, "range_cm-1": [72, 154], "kinetic_energy_percent": {"Y": 40, "Bi": 39, "Au": 22}}], "zero_point_energy_meV_per_atom": 17.8, "vibrational_free_energy_meV_per_atom": {"50 K": 16, "100 K": 8, "200 K": -23, "298 K": -66, "600 K": -242, "1000 K": -535}, "vibrational_entropy_J_per_K_mol_atoms": {"50 K": 8.9, "100 K": 21.3, "200 K": 37.0, "298 K": 46.7, "600 K": 63.9, "1000 K": 76.6}, "isochoric_heat_capacity_J_per_K_mol_atoms": {"50 K": 14.0, "100 K": 21.1, "200 K": 23.9, "298 K": 24.4, "600 K": 24.8, "1000 K": 24.9}, "isochoric_specific_heat_at_298_K_J_per_g_K": 0.144, "mean_on_site_force_constant_N_per_m": {"Y": 71, "Au": 106, "Bi": 113}, "rms_displacement_along_one_axis_at_298_K_Å": {"Y": 0.099, "Au": 0.102, "Bi": 0.089}, "rms_displacement_along_one_axis_at_0_K_Å": {"Y": 0.043, "Au": 0.036, "Bi": 0.033}}, "ground_state": {"method": "r²SCAN+rVV10", "program": "dft", "energy_above_hull_meV_per_atom": 0, "magnetic_order": "none"}, "notes_on_the_results": {"notes": ["The optical frequencies at Γ are without the shift of the longitudinal modes, which takes none above the highest.", "The zone's boundary is listed only where a wave doubles the cell. The softest mode there has 48% of its kinetic energy on Au, 39% on Bi and 13% on Y, and moves the atoms mostly across the wavevector. Au moves furthest.", "The remaining notes are on the crystal's structure and ground state.", "The ground state's band edges weren't searched for again with spin–orbit coupling, so its gap with that may be too wide."]}, "run_times": {"this_property": ["r²SCAN+rVV10 single point (20 atoms, 128 k-points): 47 s on 4 vCPUs (AMD EPYC).", "r²SCAN+rVV10 single point, 24 runs: from 45 s (20 atoms, 128 k-points) to 4.1 min (40 atoms, 4×4×4 k-mesh) on 16 vCPUs (AMD EPYC), summing to 61 min.", "r²SCAN DFPT permittivity and Born charges with their ground state (20 atoms, 5×5×5 k-mesh, further k-points of its own for the field's response): 95 s on 16 vCPUs (AMD EPYC).", "phonopy, phonon spectrum and thermal properties from given force constants (20 atoms): 3 s on 4 vCPUs (AMD EPYC).", "phonopy, phonon density of states from given force constants (20 atoms): 2 s on 4 vCPUs (AMD EPYC).", "phonopy, phonon dispersion from given force constants (20 atoms): 2 s on 4 vCPUs (AMD EPYC).", "Together these used 17 vCPU-hours."]}}